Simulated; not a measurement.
{"formula": "Na3Sb", "space_group": "P6_3/mmc", "property": "an insulator's quasiparticle gap, as photoemission measures it", "method": {"name": "G₀W₀, starting from the crystal as relaxed in r²SCAN+rVV10", "program": "dft", "settings": {"start": "PBE"}, "as_run": ["G₀W₀ from PBE, by the DFT code, on the structure that r²SCAN+rVV10 relaxed in the DFT code, with the screening's full dependence on frequency and without spin–orbit coupling or phonons."], "by_quantity": ["band gap, least direct gap: G₀W₀ from PBE"], "in_general": "One step of many-body perturbation theory corrects a starting functional's band edges for screened exchange and correlation. Excitons, phonons and spin–orbit coupling, which usually lower absorption edges, are left out. Started from r²SCAN it averaged 0.1 eV above 24 simple solids' measured gaps, and started from HSE06 0.3, scattering by 0.2. From r²SCAN, shallow filled d levels left gaps too narrow, by 1.4 eV in CuCl and 0.5 in ZnO, probably partly because our basis is incomplete. The DFT code calculates the quasiparticle levels. Our own scripts extrapolate them in plane waves and k-points, interpolate the corrections onto the crystal's denser bands, and for heavy atoms may estimate spin–orbit coupling from its effect in r²SCAN.", "caveats": ["One step of GW depends on its start. From PBE it usually leaves gaps too narrow, most with shallow filled d levels, or where it more than doubles PBE's gap."]}, "notes": ["G₀W₀ from PBE, by the DFT code, on the structure that r²SCAN+rVV10 relaxed in the DFT code, with the screening's full dependence on frequency and without spin–orbit coupling or phonons."], "structure": {"cell": {"a": 5.305, "c": 9.436}, "sites": [["Na", "2b", 0, 0, 0.25], ["Na", "4f", "1/3", "2/3", 0.5832], ["Sb", "2c", "1/3", "2/3", 0.25]], "relaxed_in": "r²SCAN+rVV10", "starting_structure": "a measured one from the Crystallography Open Database"}, "values": {"band_gap_by_G₀W₀_from_PBE_in_eV": 1.17, "least_direct_gap_by_G₀W₀_from_PBE_in_eV": 1.17, "excess_of_the_least_direct_gap_over_the_band_gap_by_G₀W₀_from_PBE_in_eV": 0}, "notes_on_the_results": {"notes": ["Band gap by G₀W₀: 1.17 eV, direct, at Γ.", "In PBE, G₀W₀'s two edge states lie 0.48 eV apart. With bare exact exchange in place of PBE's exchange and correlation they would lie 4.9 eV apart, so screening takes back 3.7 eV. The quasiparticles' weights Z are 0.69 at the top and 0.72 at the bottom.", "Convergence: 75 k-points, with the screening and the empty bands cut off at 100 eV, give an unconverged 1.06 eV. Extrapolating the mesh, from 48 and 75 points, changes that by +0.06 eV. Extrapolating the basis, by runs with harder PAW files and cutoffs of up to 260 eV on a coarser mesh, and by a remainder that is fitted to higher cutoffs in small cells, changes it by +0.05 eV. The numerical error is about ±0.07 eV, mostly from the basis.", "Spin–orbit coupling narrows r²SCAN's gap by 0.17 eV."], "on_the_method": {"caveats": ["The numerical error is about ±0.07 eV, mostly from the basis."], "uncertainty_of_the_calculation": {"band gap": "0.07 eV"}}}, "run_times": {"this_calculation": ["G₀W₀@PBE quasiparticle energies with their ground state, 4 runs (8 atoms): from 19 s (4 k-points, 564 bands, 100 eV screening cutoff) to 4.4 min (48 k-points, 564 bands, 100 eV screening cutoff) on 4 vCPUs (Intel Xeon), summing to 7.1 min.", "G₀W₀@PBE quasiparticle energies with their ground state, 2 runs (8 atoms): 1.9 min (4 k-points, 2,237 bands, 260 eV screening cutoff) and 5.3 min (75 k-points, 564 bands, 100 eV screening cutoff) on 16 vCPUs.", "r²SCAN+rVV10 single point with band energies (8 atoms, 144 k-points, bands at 10 k-points): 8 s on 4 vCPUs (Intel Xeon).", "r²SCAN single point, 2 runs (8 atoms): 5 s (75 k-points) and 6 s (196 k-points) on 4 vCPUs (Intel Xeon).", "r²SCAN single point with band energies, 2 runs (8 atoms, 75 k-points): 4 s (bands at 3 k-points) and 7 s (bands at 48 k-points) on 4 vCPUs (Intel Xeon).", "r²SCAN+SOC single point with band energies (8 atoms, 75 k-points, with a search for the band edges over many further k-points): 6 s on 16 vCPUs (AMD EPYC).", "Together these used 2.5 vCPU-hours."]}}